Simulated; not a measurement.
{"formula": "NbNi4", "space_group": "Imma", "property": "relaxed structure and formation energy", "method": {"name": "r²SCAN", "program": "dft", "known_error": "On alloys and other crystals with few anions or none in our tests, it missed measured formation enthalpies by 0.05 eV per atom and volumes by 1.5% on average. Its competing phases and elements may have used any of our builds. Put on one zero, their energies agreed within 0.13 meV per atom in nine of ten, but about one magnetic run in fifty ended in another state."}, "notes": ["A learned potential took the relaxation's first steps, and DFT finished it. No distortion of lower symmetry was looked for, except any that an order of spins or orbitals brings, so the crystal may be unstable against one.", "The hull is built from a list of measured and predicted phases of these elements, in the same method. Most of those were relaxed by a learned potential and then loosely by DFT, which in a few left the potential's cell as it was.", "In our tests the cohesive energies of 22 transition metals missed by 0.4 eV per atom on average, and a compound carries its elements' errors in proportion.", "The states at the Fermi level are averaged over about 0.1 eV.", "A label such as Ni1 counts that element's sites, in the structure's order.", "The formation energy is relative to bcc Nb and ferromagnetic fcc Ni.", "Our list of phases has no other structure of this formula, so none was compared."], "values": {"formation_energy_eV_per_atom": -0.167, "energy_above_hull_meV_per_atom": 58, "cohesive_energy_eV_per_atom": 5.18, "band_gap_eV": 0.0, "states_at_fermi_level_per_eV_per_atom": 0.39, "unenhanced_sommerfeld_coefficient_mJ_per_K2_per_mol_of_atoms": 0.93, "density_g_per_cm3": 9.24, "volume_Å3_per_atom": 11.78, "magnetic_order": "none", "dimensions_of_bonding": 3, "is_polar": false, "nearest_neighbours_Å": {"Ni–Ni": 2.34, "Nb–Ni": 2.53}, "neighbours": {"Nb": "13 Ni at 2.53 to 2.73 Å", "Ni1": "8 Ni (2 at 2.39, 2 at 2.53 and 4 at 2.61 Å) and 4 Nb at 2.66 Å [cuboctahedron]", "Ni2": "10 Ni (4 at 2.50, 4 at 2.61 and 2 at 2.75 Å) and 3 Nb (2 at 2.53 and 1 at 2.64 Å)", "Ni3": "8 Ni at 2.34 to 2.75 Å and 3 Nb (2 at 2.54 and 1 at 2.73 Å)"}, "shortest_distances_of_other_pairs_Å": {"Nb–Nb": 3.74}, "lowest_mixture_of_other_formulas": [{"formula": "NbNi3", "space_group": "Pmmn", "share_of_atoms": 0.8, "formation_energy_eV_per_atom": -0.281, "structure_is_from": "the Materials Project"}, {"formula": "Ni", "share_of_atoms": 0.2}], "energy_above_that_mixture_meV_per_atom": 58}, "structure": {"cell": {"a": 3.792, "b": 5.061, "c": 12.279}, "sites": [["Nb", "4e", 0, 0.25, 0.3877], ["Ni", "4a", 0, 0, 0], ["Ni", "4e", 0, 0.25, 0.603], ["Ni", "8h", 0, 0.0171, 0.8055]], "relaxed_in": "r²SCAN", "before_relaxation": {"source": "a calculated one from the Alexandria database", "space_group": "Imma", "cell": {"a": 3.849, "b": 5.12, "c": 12.392}, "sites": [["Nb", "4e", 0, 0.25, 0.3877], ["Ni", "4a", 0, 0, 0], ["Ni", "4e", 0, 0.25, 0.6034], ["Ni", "8h", 0, 0.0163, 0.8052]]}}, "notes_on_the_results": {"notes": ["The relaxed crystal is itself among the listed phases, one from Alexandria.", "No lower state came from starting with parallel or opposed spins."]}, "run_times": {"relaxation_and_ground_state": ["The learned potential PET-OMat, first guess at the structure, which DFT may not use (10 atoms): 9 s on 4 vCPUs (Intel Xeon).", "r²SCAN single point, 2 runs (10 atoms): 13 s (72 k-points, spin-polarised) and 27 s (800 k-points) on 4 vCPUs (Intel Xeon 6975P-C).", "r²SCAN relaxation (10 atoms, 320 k-points, 6 steps): 18 s on 4 vCPUs (Intel Xeon 6975P-C).", "r²SCAN single point, 5 runs (10 atoms, light settings): from 12 s (384 k-points) to 22 s (384 k-points, spin-polarised) on 4 vCPUs (AMD EPYC), summing to 89 s.", "r²SCAN single point, 5 runs (spin-polarised, light settings): from 11 s (10 atoms, 384 k-points) to 44 s (20 atoms, 240 k-points) on 16 vCPUs (AMD EPYC), summing to 2.4 min.", "r²SCAN single point with band energies (10 atoms, 384 k-points, bands at 306 k-points): 19 s on 4 vCPUs (AMD EPYC 9R45).", "Together these used 49 vCPU-minutes."]}}